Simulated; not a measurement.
{"material": "amorphous SiO₂/largely crystalline HfO₂ with an oxide layer of 50% Li and 50% Ta", "family": "dipole layers between amorphous silica and largely crystalline hafnia", "design": {"dopant": "Li", "codopant": "Ta", "share": 50}, "added_cations_1e14_per_cm2": {"Li": 3.63, "Ta": 3.63}, "method": "Learned potentials made this structure. NEP89 quenched the two films, and PET-MAD relaxed them, and then, with every mass set to 25 u, melted the middle of the stack at 5000 K, held it at 3200 K for 4.5 ps, cooled it to 1400 K in 9 ps and then to 100 K, and relaxed it. r²SCAN at 500 eV (PAW, Γ point, dipole correction) then relaxed it for up to 12 steps, towards 0.12 eV/Å. Atoms tagged 0 stayed where the potentials put them, and those tagged 2 moved as one body. The undoped stacks' and crystalline oxides' values were calculated beforehand in the DFT code, with the same PAW files. A threshold shift is the vacuum step of a blank, which is the same stack with a layer of HfO₂, less this stack's.", "check_against_measurements": "This method missed its check: for six elements, differences between mean shifts were 0.32 V off, where 0.25 was allowed and predicting no change gives 0.44. That supports a large change's direction, and not its size. The other quantities are unchecked. No measured shift was compared for Li.", "limits": "There is no silicon channel, gate metal or fixed charge, and the layer was put at the interface by hand. The potentials have no explicit long-range electrostatics. PET-MAD's energies favour large dipoles more than r²SCAN's do, so it probably exaggerates differences between layers. The slab's free faces can set its gap. The melt's height is fixed by an assumed volume for each oxide, which the added thickness mostly repeats.", "note": "This is one small glass. Its step scatters from glass to glass by 0.6 to 1.2 V, depending on the layer, so only the mean of many is a prediction. A state's shares are as the DFT code divides it among the atoms, and another division would give other shares.", "zero_of_the_shifts": "The blank only adds HfO₂ to HfO₂, which should shift nothing, yet its vacuum step lies 0.26 ± 0.05 V from that of the stack with no layer, for an unknown cause. So the zero of these shifts is unsure by about that much, and those from the blank were mostly more negative than the measured ones.", "threshold_shift_of_all_cells_V": {"mean": -0.584, "standard_error": 0.069, "cells": 128, "mean_from_the_stack_with_no_layer": -0.319}, "r2SCAN": {"vacuum_step_hafnia_less_silica_eV": -0.59, "slab_gap_eV": 3.437, "highest_filled_state_shares": {"Si": 0.0, "O": 0.95, "Hf": 0.05, "Ta": 0.0, "Li": 0.0}, "lowest_empty_state_shares": {"Si": 0.01, "O": 0.38, "Hf": 0.14, "Ta": 0.46, "Li": 0.0}, "threshold_shift_V": -1.251, "largest_force_left_eV_per_angstrom": 0.035, "dopants": {"Li": {"effective_coordination_number": 2.93, "oxygen_bond_angstrom": 1.932, "share_of_its_oxygens_on_Si": 0.82, "share_of_its_oxygens_on_Hf": 0.27}, "Ta": {"effective_coordination_number": 5.05, "oxygen_bond_angstrom": 1.938, "share_of_its_oxygens_on_Si": 0.5, "share_of_its_oxygens_on_Hf": 0.55}}, "Si_O_Si_bridges": 39, "oxygens_on_one_Si": 18, "O_O_bonds": 0}, "structure_from_the_learned_potentials": {"cell_angstrom": [10.5, 10.5, 29.0], "elements": "Si O O O O Si Si O O O Si O Si O O Si Si O Si Si O O O O O O O Si O O Si O O O O O O O Si O Si Si O O Si O Si O O O O Si O O O O Si O O O Si O O Si O O Si O O Si Si Si O O O O Hf O O Hf Hf O O O O O Hf O O O O O Hf O O O Hf O O O O O O Hf O O Hf Hf Hf O O O O O Hf O O Hf Hf Hf O O Hf O O Hf O O O O Hf Hf O O Hf O Hf O Hf Hf O Hf Hf O O O Ta O O O O O O Ta O O Li O O Li Li Li Ta Ta", "tags": "11111010010010001101010101001101001111001001101010010010000111100101101111211121121112111212112221221111212212122111111222222121212211222212222211111111111111111111", "positions_angstrom": [[1.336, 2.496, 14.592], [7.315, 1.607, 16.05], [1.63, 9.66, 12.441], [3.55, 9.381, 14.154], [2.054, 1.045, 14.603], [1.683, 9.349, 6.05], [9.094, 7.058, 9.636], [3.358, 4.165, 8.645], [4.925, 0.256, 5.807], [8.509, 8.477, 10.166], [9.61, 0.079, 6.234], [5.833, 0.377, 8.274], [3.126, 2.116, 11.515], [0.012, 7.313, 8.926], [5.95, 8.423, 5.478], [5.747, 9.278, 8.544], [7.938, 2.165, 10.187], [0.217, 4.523, 12.378], [7.364, 8.308, 6.322], [7.316, 5.131, 13.859], [2.105, 6.207, 7.893], [9.412, 6.16, 10.946], [8.967, 1.576, 6.056], [5.809, 4.796, 13.261], [4.511, 8.769, 7.598], [5.366, 8.829, 10.026], [7.072, 8.589, 7.905], [4.584, 9.181, 6.004], [7.848, 9.176, 12.513], [1.546, 1.685, 11.58], [1.116, 0.447, 8.355], [2.068, 3.882, 18.585], [8.209, 4.13, 6.746], [3.106, 8.949, 5.326], [6.566, 2.897, 10.469], [0.97, 7.121, 12.171], [7.636, 0.531, 10.497], [3.703, 3.635, 11.715], [8.014, 2.541, 6.978], [8.266, 6.064, 8.646], [8.815, 0.909, 16.209], [0.682, 6.831, 7.521], [0.907, 7.991, 6.443], [9.892, 10.456, 11.516], [3.49, 0.479, 14.053], [1.533, 2.036, 8.34], [8.468, 9.795, 11.157], [8.243, 2.182, 8.55], [1.463, 5.267, 10.271], [2.145, 10.183, 7.361], [6.48, 2.259, 6.57], [0.977, 0.141, 11.363], [10.131, 0.107, 7.791], [10.202, 5.732, 6.865], [7.089, 4.793, 15.478], [7.892, 6.78, 6.153], [8.597, 5.654, 7.096], [3.987, 2.076, 7.38], [8.492, 9.428, 5.914], [9.161, 2.639, 11.227], [0.446, 5.802, 11.434], [3.807, 6.49, 9.791], [10.39, 2.487, 13.829], [5.31, 1.259, 7.011], [0.48, 10.253, 5.356], [3.611, 1.829, 9.96], [3.064, 2.584, 8.578], [1.316, 10.308, 9.816], [6.003, 6.53, 11.148], [2.675, 5.5, 9.213], [4.756, 7.423, 10.756], [9.639, 3.355, 12.631], [7.835, 6.653, 13.706], [4.24, 5.485, 17.704], [1.956, 9.218, 21.86], [8.762, 10.482, 17.59], [8.915, 1.031, 19.54], [3.651, 10.305, 19.958], [8.954, 9.218, 21.858], [5.476, 9.465, 19.621], [2.008, 5.899, 19.402], [3.706, 8.892, 23.672], [4.728, 0.935, 15.0], [10.398, 2.48, 19.004], [0.138, 10.373, 19.976], [1.952, 1.245, 21.658], [0.67, 7.78, 16.846], [0.158, 5.279, 19.991], [3.788, 5.287, 20.1], [5.455, 3.966, 21.858], [7.17, 5.243, 19.973], [8.956, 3.97, 21.862], [5.452, 6.303, 19.403], [8.308, 3.994, 13.301], [3.705, 1.199, 23.613], [0.204, 6.451, 23.623], [3.707, 10.331, 22.142], [1.577, 7.778, 19.022], [7.206, 6.45, 23.618], [1.956, 3.97, 21.857], [4.342, 7.888, 19.222], [7.278, 10.451, 20.064], [5.931, 9.934, 17.723], [7.648, 3.39, 17.15], [0.208, 3.64, 23.672], [6.941, 7.924, 19.445], [5.455, 7.745, 23.248], [0.204, 10.333, 22.143], [8.884, 6.169, 19.532], [7.204, 3.64, 23.674], [9.308, 7.905, 16.053], [0.204, 8.893, 23.671], [8.953, 1.246, 21.662], [9.503, 2.418, 16.558], [3.444, 3.518, 17.184], [3.652, 1.62, 17.523], [1.355, 9.618, 17.315], [1.834, 9.718, 19.196], [7.728, 8.505, 17.519], [8.954, 7.746, 23.249], [8.956, 6.497, 21.664], [3.707, 6.45, 23.62], [5.455, 2.494, 23.248], [5.453, 1.245, 21.662], [0.205, 1.2, 23.615], [5.417, 1.135, 16.794], [7.203, 8.891, 23.673], [9.201, 0.003, 14.957], [5.453, 6.493, 21.665], [7.687, 2.387, 18.779], [8.955, 2.494, 23.248], [1.954, 7.747, 23.252], [3.795, 8.015, 11.913], [9.384, 7.72, 18.454], [0.206, 5.085, 22.149], [5.456, 9.216, 21.856], [3.706, 5.083, 22.147], [7.206, 1.198, 23.619], [8.422, 8.656, 14.41], [7.206, 5.082, 22.146], [1.954, 6.497, 21.667], [1.955, 2.494, 23.244], [7.206, 10.332, 22.145], [3.705, 3.64, 23.672], [9.075, 4.723, 17.875], [2.351, 3.44, 13.8], [5.447, 5.722, 16.204], [6.953, 8.905, 15.594], [3.866, 1.123, 12.572], [6.64, 6.571, 17.455], [5.604, 3.252, 17.221], [1.456, 3.13, 16.161], [4.95, 7.039, 15.173], [3.868, 4.544, 13.441], [4.145, 4.328, 15.379], [3.054, 6.118, 13.371], [5.564, 1.297, 10.202], [1.014, 5.797, 17.452], [1.483, 7.781, 14.965], [7.446, 7.28, 11.931], [5.982, 4.605, 10.975], [5.192, 8.806, 14.844], [0.283, 3.726, 17.745], [2.339, 8.032, 13.236]]}, "structure_after_r2SCAN": {"cell_angstrom": [10.5, 10.5, 29.0], "elements": "Si O O O O Si Si O O O Si O Si O O Si Si O Si Si O O O O O O O Si O O Si O O O O O O O Si O Si Si O O Si O Si O O O O Si O O O O Si O O O Si O O Si O O Si O O Si Si Si O O O O Hf O O Hf Hf O O O O O Hf O O O O O Hf O O O Hf O O O O O O Hf O O Hf Hf Hf O O O O O Hf O O Hf Hf Hf O O Hf O O Hf O O O O Hf Hf O O Hf O Hf O Hf Hf O Hf Hf O O O Ta O O O O O O Ta O O Li O O Li Li Li Ta Ta", "tags": "11111010010010001101010101001101001111001001101010010010000111100101101111211121121112111212112221221111212212122111111222222121212211222212222211111111111111111111", "positions_angstrom": [[1.338, 2.354, 14.546], [7.312, 1.41, 16.042], [1.661, 9.535, 12.398], [3.559, 9.258, 14.145], [2.069, 0.91, 14.548], [1.683, 9.349, 6.05], [9.107, 7.022, 9.645], [3.358, 4.165, 8.645], [4.925, 0.256, 5.807], [8.507, 8.424, 10.174], [9.61, 0.079, 6.234], [5.833, 0.377, 8.274], [3.12, 2.013, 11.502], [0.012, 7.313, 8.926], [5.95, 8.423, 5.478], [5.747, 9.278, 8.544], [7.939, 2.1, 10.179], [0.22, 4.426, 12.353], [7.364, 8.308, 6.322], [7.307, 4.977, 13.84], [2.105, 6.207, 7.893], [9.424, 6.088, 10.927], [8.967, 1.576, 6.056], [5.805, 4.687, 13.216], [4.511, 8.769, 7.598], [5.369, 8.807, 10.024], [7.072, 8.589, 7.905], [4.584, 9.181, 6.004], [7.832, 9.086, 12.512], [1.545, 1.584, 11.589], [1.116, 0.447, 8.355], [2.061, 3.652, 18.544], [8.209, 4.13, 6.746], [3.106, 8.949, 5.326], [6.563, 2.816, 10.484], [0.95, 7.038, 12.189], [7.651, 0.464, 10.487], [3.695, 3.529, 11.697], [8.014, 2.541, 6.978], [8.266, 6.064, 8.646], [8.816, 0.725, 16.181], [0.682, 6.831, 7.521], [0.907, 7.991, 6.443], [9.898, 10.363, 11.541], [3.513, 0.356, 14.016], [1.533, 2.036, 8.34], [8.464, 9.728, 11.174], [8.243, 2.182, 8.55], [1.471, 5.229, 10.266], [2.145, 10.183, 7.361], [6.48, 2.259, 6.57], [0.982, 0.037, 11.361], [10.131, 0.107, 7.791], [10.202, 5.732, 6.865], [7.065, 4.589, 15.437], [7.892, 6.78, 6.153], [8.597, 5.654, 7.096], [3.987, 2.076, 7.38], [8.492, 9.428, 5.914], [9.185, 2.553, 11.186], [0.444, 5.723, 11.436], [3.807, 6.485, 9.776], [10.387, 2.36, 13.792], [5.31, 1.259, 7.011], [0.48, 10.253, 5.356], [3.602, 1.777, 9.936], [3.064, 2.584, 8.578], [1.304, 10.265, 9.797], [6.038, 6.47, 11.079], [2.675, 5.5, 9.213], [4.787, 7.381, 10.741], [9.653, 3.246, 12.602], [7.825, 6.502, 13.693], [4.234, 5.253, 17.668], [1.957, 8.923, 21.814], [8.765, 10.274, 17.548], [8.915, 0.781, 19.505], [3.676, 10.024, 19.917], [8.955, 8.923, 21.812], [5.491, 9.188, 19.583], [2.001, 5.658, 19.369], [3.707, 8.597, 23.626], [4.752, 0.803, 14.964], [10.377, 2.257, 18.985], [0.121, 10.104, 19.936], [1.953, 0.951, 21.612], [0.678, 7.567, 16.844], [0.143, 5.047, 19.941], [3.783, 5.01, 20.053], [5.456, 3.672, 21.812], [7.176, 4.961, 19.918], [8.957, 3.675, 21.815], [5.449, 6.008, 19.373], [8.312, 3.871, 13.256], [3.706, 0.904, 23.566], [0.205, 6.156, 23.577], [3.708, 10.036, 22.096], [1.612, 7.552, 18.978], [7.206, 6.155, 23.572], [1.957, 3.675, 21.81], [4.379, 7.607, 19.173], [7.305, 10.157, 20.01], [5.919, 9.71, 17.698], [7.628, 3.183, 17.161], [0.209, 3.345, 23.625], [7.0, 7.64, 19.407], [5.456, 7.451, 23.202], [0.205, 10.038, 22.096], [8.857, 5.959, 19.492], [7.205, 3.346, 23.627], [9.335, 7.732, 15.996], [0.205, 8.599, 23.625], [8.954, 0.952, 21.615], [9.503, 2.227, 16.529], [3.433, 3.288, 17.149], [3.635, 1.39, 17.477], [1.343, 9.412, 17.302], [1.838, 9.493, 19.174], [7.753, 8.291, 17.483], [8.955, 7.452, 23.203], [8.957, 6.203, 21.618], [3.708, 6.155, 23.574], [5.456, 2.2, 23.202], [5.454, 0.95, 21.616], [0.206, 0.905, 23.568], [5.414, 0.925, 16.779], [7.204, 8.596, 23.626], [9.203, -0.162, 14.919], [5.454, 6.198, 21.618], [7.668, 2.136, 18.753], [8.956, 2.2, 23.201], [1.955, 7.452, 23.206], [3.849, 7.917, 11.939], [9.418, 7.484, 18.382], [0.206, 4.79, 22.103], [5.457, 8.922, 21.81], [3.707, 4.789, 22.101], [7.207, 0.904, 23.573], [8.422, 8.495, 14.39], [7.207, 4.787, 22.1], [1.955, 6.203, 21.621], [1.956, 2.2, 23.198], [7.207, 10.038, 22.099], [3.706, 3.346, 23.626], [9.07, 4.512, 17.842], [2.332, 3.314, 13.753], [5.426, 5.535, 16.175], [6.955, 8.715, 15.572], [3.883, 1.002, 12.529], [6.657, 6.338, 17.404], [5.588, 3.034, 17.2], [1.447, 2.944, 16.12], [4.883, 6.864, 15.174], [3.862, 4.418, 13.422], [4.141, 4.131, 15.341], [3.036, 5.986, 13.325], [5.551, 1.236, 10.25], [1.012, 5.57, 17.419], [1.527, 7.618, 14.954], [7.44, 7.191, 11.939], [5.999, 4.542, 10.963], [5.174, 8.635, 14.885], [0.266, 3.505, 17.724], [2.364, 7.907, 13.237]]}, "run_times": ["melt and quench of 2 cells with the learned potential PET-MAD, 64 runs (164 atoms): 1,994 to 6,087 s each on 4 vCPUs (AMD EPYC, Intel Xeon).", "r²SCAN relaxation, 128 runs (164 atoms): 133 to 857 s each on 16 vCPUs (AMD EPYC, Intel Xeon).", "HSE06 single point, 4 runs (164 atoms): 592 to 781 s each on 16 vCPUs (AMD EPYC, Intel Xeon)."]}